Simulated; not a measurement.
{"formula": "Y3PtSi3", "space_group": "C2/m", "property": "plasma frequency and Fermi velocity", "method": {"name": "r²SCAN", "program": "The DFT code and BoltzTraP2 26.3.1", "known_error": "In our tests on 28 metals, its plasma frequencies missed the measured ones by 13% in the median and were mostly too high, most of all in the magnets Fe and FeSn, at 1.7 and 2.6 times the measured."}, "notes": ["BoltzTraP2 interpolated the bands from 4591 irreducible k-points. The sums over the Fermi surface are at 300 K, without spin–orbit coupling. The plasma frequency is Drude's, unscreened. All electrons are taken to have one mean free path λ, which isn't calculated. Correlations that make electrons heavier are left out."], "structure": {"cell": {"a": 10.434, "b": 4.269, "c": 13.742, "beta": 110.61}, "sites": [["Y", "4i", 0.0335, 0, 0.3775], ["Y", "4i", 0.1034, 0, 0.924], ["Y", "4i", 0.2464, 0, 0.2254], ["Pt", "4i", 0.2468, 0, 0.6079], ["Si", "4i", 0.3686, 0, 0.4602], ["Si", "4i", 0.3883, 0, 0.9253], ["Si", "4i", 0.4593, 0, 0.7707]], "relaxed_in": "r²SCAN", "starting_structure": "a calculated one from the Alexandria database"}, "values": {"plasma_frequency_eV": 2.44, "rms_fermi_velocity_1e5_m_per_s": 2.98, "resistivity_times_mean_free_path_1e-16_ohm_m2": 26.8, "lowest_plasma_frequency_eV": 2.16, "highest_plasma_frequency_eV": 2.75, "resistivity_times_mean_free_path_along_best_axis_1e-16_ohm_m2": 20.5, "resistivity_times_mean_free_path_along_worst_axis_1e-16_ohm_m2": 33.1}, "ground_state": {"method": "r²SCAN", "program": "dft", "energy_above_hull_meV_per_atom": 9, "magnetic_order": "none"}, "notes_on_the_results": {"notes": ["The plasma frequency is 2.75 eV at 3° from a, 2.36 along b and 2.16 at 3° from the normal to the ab plane, with a root mean square of 2.44. On their own k-mesh, these sums have 0.52 states per eV and atom at the Fermi level.", "The resistivity times λ is 20.5 × 10⁻¹⁶ Ω m² at 3° from a, 30.2 along b and 33.1 at 3° from the normal to the ab plane, with a harmonic mean of 26.8."]}, "run_times": {"this_property": ["r²SCAN single point with band energies, 13 runs (14 atoms, 189 k-points): from 10 s (bands at 82 k-points) to 46 s (bands at 1,148 k-points) on 16 vCPUs (AMD EPYC), summing to 7.0 min.", "BoltzTraP2, band interpolation and Boltzmann transport, 4 runs (14 atoms, 7 bands): from 4 s (82 irreducible k-points) to 16 s (1,690 irreducible k-points) on 4 vCPUs (AMD EPYC), summing to 29 s.", "BoltzTraP2, band interpolation and Boltzmann transport (14 atoms, 7 bands, 4,591 irreducible k-points): 46 s on 32 vCPUs (Intel Xeon).", "Together these used 2.3 vCPU-hours."]}}